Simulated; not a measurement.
{"material": "amorphous Ho₀.₆Dy₀.₄O₁.₅ on GaN", "family": "amorphous insulators on GaN and silicon carbide", "design": {"channel": "GaN", "host": "Ho", "guest": "Dy", "share": 0.4, "nitrogen": 0}, "what": "one cell of amorphous Ho₀.₆Dy₀.₄O₁.₅", "formula": "Dy16Ho24O60", "method": "Quenched from the melt with the learned potential PET-MAD, which also gave the vibrations, and relaxed with its cell in r²SCAN (our DFT code). The gap with vibrations is from one snapshot, so its difference from the gap at rest is noisy. A gap is at Γ. It passes over one filled level for every 20 anions, and up to as many empty ones that are spread over fewer than ten atoms. The optical permittivity is from r²SCAN in VASP.", "check_against_measurements": {"summary": "Barriers for holes were compared with 18 photoemission values from three groups, mostly of simple oxides on GaN. A change of insulator within one group's values was 0.63 eV off, against 1.03 eV for predicting no change, but among the metal oxides alone it was hardly better than predicting no change. Barriers for electrons failed the same check (1.6 eV off, no better than no change), and oxynitrides, the interface's own dipole and the other properties are unchecked.", "properties": {"barrier for holes": {"bar": "missed, with an error in a change of 0.63 eV, where 0.5 was allowed and predicting no change gives 1.03", "least_change_taken_as_resolved": "0.65 eV"}}, "failed": {"barrier for electrons": "an error in a change of 1.63 eV, against a bar of 0.50 and 1.60 for predicting no change"}}, "known_limit": "Against 12 measured cases on GaN and SiC, ten of this method's conduction edges were within about 0.8 eV, as often high as low. MgO's was about 3 eV too low, and that of an oxide of Al and Ti 1.5 eV too high. So a change in the barrier for electrons between insulators was no better than predicting none. Where our DFT code holds a lanthanide's 4f shell in the core, it uses pslibrary's PAW files with an added f projector. That projector was set by agreement with VASP, so a repeat in VASP isn't wholly independent.", "caveats": ["The learned potential treated Dy as Y. DFT has Dy with its 4f shell in the core, so the edges leave out any 4f levels.", "The learned potential treated Ho as Y. DFT has Ho with its 4f shell in the core, so the edges leave out any 4f levels.", "By our own rule, a cell is partly crystallised if its cations' strongest Bragg peak is over half a perfect crystal's. Glassy ones have 0.15 to 0.4 of it, and some lie between.", "The hybrid's gaps of these glasses can miss those of real films by about 2 eV either way. Silica's is 9.9 eV against a measured 8.9 (Afanas'ev and Stesmans, 2000), and MgO's barriers on GaN are 2.3 eV for holes and 0.1 for electrons, against a measured 1.2 and 2.8 (Supardan and colleagues, 2019)."], "quench_ps": 13.8, "partly_crystallised": true, "density_g_cm3": 8.371, "optical_permittivity_zz": 3.828, "gap_ev": {"r2scan": 3.62, "hse06": 4.604, "dielectric_dependent_pbe0": 5.434, "dielectric_dependent_pbe0_with_vibrations": 5.43}, "cations": {"Dy": {"anions_around": 6.188, "median_bond_angstrom": 2.283}, "Ho": {"anions_around": 6.083, "median_bond_angstrom": 2.263}}, "largest_force_left_ev_angstrom": 0.019, "structure_from_learned_potential": {"lattice_angstrom": [[11.507, 0.0, 0.0], [0.0, 11.507, 0.0], [0.0, 0.0, 11.507]], "sites_fractional": [["O", 0.1915, 0.8481, 0.081], ["Ho", 0.4255, 0.5847, 0.8029], ["O", 0.8589, 0.4997, 0.4568], ["O", 0.9001, 0.2324, 0.0725], ["Ho", 0.0468, 0.2343, 0.9383], ["Ho", 0.2239, 0.0065, 0.1865], ["O", 0.4795, 0.5278, 0.6151], ["Ho", 0.1454, 0.3557, 0.6892], ["O", 0.3883, 0.0694, 0.0487], ["O", 0.3647, 0.0544, 0.3198], ["Dy", 0.2149, 0.7376, 0.7104], ["O", 0.8674, 0.2659, 0.5738], ["Ho", 0.7149, 0.2248, 0.1487], ["O", 0.6467, 0.9053, 0.2858], ["O", 0.5353, 0.8954, 0.5188], ["Dy", 0.6215, 0.8031, 0.8058], ["Dy", 0.916, 0.0914, 0.6463], ["Ho", 0.0454, 0.8837, 0.423], ["O", 0.6598, 0.6732, 0.4123], ["Dy", 0.3651, 0.2665, 0.981], ["O", 0.5618, 0.2668, 0.0317], ["O", 0.5331, 0.5417, 0.1747], ["Ho", 0.2964, 0.5073, 0.5112], ["Dy", 0.5035, 0.7065, 0.5419], ["O", 0.4526, 0.4096, 0.8746], ["O", 0.63, 0.4145, 0.4048], ["O", 0.3419, 0.0403, 0.5724], ["O", 0.2014, 0.5825, 0.3547], ["O", 0.3089, 0.7374, 0.549], ["Ho", 0.9575, 0.3285, 0.4221], ["Ho", 0.0764, 0.8933, 0.9315], ["O", 0.2353, 0.9219, 0.8232], ["Dy", 0.49, 0.3332, 0.6922], ["O", 0.3404, 0.3768, 0.3751], ["O", 0.292, 0.6805, 0.8958], ["O", 0.4512, 0.1529, 0.7827], ["O", 0.7141, 0.0613, 0.5406], ["O", 0.2379, 0.5387, 0.7111], ["O", 0.6634, 0.0036, 0.7879], ["Ho", 0.5481, 0.0456, 0.6336], ["Ho", 0.3559, 0.8964, 0.4432], ["Dy", 0.8374, 0.3551, 0.7635], ["Dy", 0.9156, 0.4248, 0.0946], ["O", 0.2194, 0.2404, 0.8515], ["O", 0.6726, 0.3767, 0.6702], ["O", 0.7113, 0.7505, 0.6278], ["Ho", 0.7198, 0.8798, 0.4644], ["O", 0.0189, 0.3968, 0.8234], ["Ho", 0.1319, 0.5661, 0.94], ["Ho", 0.3551, 0.201, 0.4579], ["O", 0.4217, 0.841, 0.1599], ["O", 0.2094, 0.8617, 0.3297], ["O", 0.1023, 0.4264, 0.5128], ["O", 0.579, 0.1952, 0.2849], ["O", 0.8469, 0.565, 0.7165], ["O", 0.4278, 0.7198, 0.3598], ["O", 0.7827, 0.433, 0.9347], ["Ho", 0.9122, 0.7834, 0.6916], ["Dy", 0.8166, 0.6153, 0.8927], ["O", 0.7315, 0.4099, 0.1611], ["O", 0.9211, 0.9206, 0.0629], ["O", 0.9593, 0.6067, 0.0289], ["Dy", 0.1928, 0.4376, 0.2135], ["O", 0.0992, 0.3866, 0.0462], ["O", 0.0982, 0.1593, 0.6443], ["Ho", 0.908, 0.7497, 0.1467], ["O", 0.7483, 0.6691, 0.1623], ["Dy", 0.0288, 0.5957, 0.4346], ["Ho", 0.7393, 0.5319, 0.3057], ["O", 0.5208, 0.2101, 0.5413], ["Ho", 0.551, 0.0777, 0.9315], ["O", 0.6963, 0.0589, 0.0574], ["O", 0.8796, 0.1736, 0.824], ["O", 0.5329, 0.8916, 0.9462], ["Ho", 0.6041, 0.4605, 0.0077], ["O", 0.2176, 0.5856, 0.1085], ["O", 0.612, 0.6183, 0.8866], ["Dy", 0.3569, 0.8473, 0.9708], ["O", 0.8037, 0.8027, 0.8676], ["Ho", 0.5708, 0.7331, 0.2323], ["O", 0.9628, 0.9549, 0.7846], ["O", 0.3157, 0.3177, 0.608], ["O", 0.9594, 0.7489, 0.3275], ["O", 0.0661, 0.0425, 0.3073], ["O", 0.0598, 0.7363, 0.5685], ["Ho", 0.6926, 0.2338, 0.4565], ["Dy", 0.519, 0.0209, 0.207], ["Ho", 0.7149, 0.542, 0.5808], ["Dy", 0.2778, 0.7162, 0.2312], ["O", 0.3402, 0.3386, 0.1445], ["Dy", 0.492, 0.3774, 0.2619], ["O", 0.0984, 0.0822, 0.0525], ["O", 0.9945, 0.4502, 0.2708], ["O", 0.0536, 0.7248, 0.8313], ["O", 0.9028, 0.9197, 0.5433], ["Ho", 0.9446, 0.0804, 0.1755], ["Dy", 0.8155, 0.9977, 0.9086], ["O", 0.8397, 0.2081, 0.3146], ["Ho", 0.2572, 0.0919, 0.734], ["O", 0.456, 0.757, 0.7302]]}, "structure_after_r2scan": {"lattice_angstrom": [[11.735, -0.315, -0.36], [-0.315, 11.275, -0.202], [-0.36, -0.202, 11.295]], "sites_fractional": [["O", 0.1897, 0.8491, 0.0797], ["Ho", 0.4172, 0.5833, 0.8098], ["O", 0.8641, 0.5135, 0.4491], ["O", 0.9024, 0.2287, 0.065], ["Ho", 0.05, 0.2349, 0.9351], ["Ho", 0.217, 0.0082, 0.1951], ["O", 0.4715, 0.5199, 0.6215], ["Ho", 0.1463, 0.3514, 0.6859], ["O", 0.3929, 0.0623, 0.0456], ["O", 0.368, 0.0475, 0.3234], ["Dy", 0.2164, 0.7394, 0.7089], ["O", 0.8708, 0.2744, 0.5736], ["Ho", 0.7222, 0.2228, 0.1623], ["O", 0.6378, 0.9053, 0.2929], ["O", 0.5306, 0.8926, 0.5269], ["Dy", 0.6203, 0.8039, 0.8169], ["Dy", 0.9125, 0.0923, 0.6391], ["Ho", 0.0449, 0.8957, 0.4277], ["O", 0.6555, 0.6781, 0.4095], ["Dy", 0.3706, 0.2575, 0.9781], ["O", 0.5629, 0.2644, 0.0439], ["O", 0.5487, 0.5269, 0.183], ["Ho", 0.2903, 0.5061, 0.5111], ["Dy", 0.5035, 0.6987, 0.5454], ["O", 0.4582, 0.4078, 0.8792], ["O", 0.6398, 0.4199, 0.4064], ["O", 0.3349, 0.0287, 0.5731], ["O", 0.2042, 0.5789, 0.3475], ["O", 0.3085, 0.7183, 0.5462], ["Ho", 0.9499, 0.3394, 0.4189], ["Ho", 0.076, 0.8996, 0.929], ["O", 0.2299, 0.9258, 0.8206], ["Dy", 0.4922, 0.3359, 0.6935], ["O", 0.3428, 0.37, 0.3805], ["O", 0.288, 0.6825, 0.8944], ["O", 0.4508, 0.1506, 0.788], ["O", 0.7108, 0.067, 0.5564], ["O", 0.2403, 0.5342, 0.7088], ["O", 0.6578, 0.0059, 0.7971], ["Ho", 0.5442, 0.0476, 0.6399], ["Ho", 0.3528, 0.883, 0.4467], ["Dy", 0.8441, 0.3609, 0.7552], ["Dy", 0.918, 0.4266, 0.0885], ["O", 0.2162, 0.24, 0.8512], ["O", 0.6748, 0.3694, 0.6518], ["O", 0.7002, 0.7445, 0.6327], ["Ho", 0.7092, 0.8804, 0.4723], ["O", 0.0279, 0.4049, 0.8171], ["Ho", 0.1247, 0.5684, 0.9338], ["Ho", 0.3414, 0.1928, 0.4614], ["O", 0.418, 0.8343, 0.1613], ["O", 0.1987, 0.86, 0.332], ["O", 0.1056, 0.4276, 0.5101], ["O", 0.5883, 0.1946, 0.2907], ["O", 0.8482, 0.5706, 0.7141], ["O", 0.4258, 0.7141, 0.3572], ["O", 0.7795, 0.4303, 0.927], ["Ho", 0.9143, 0.7824, 0.6899], ["Dy", 0.8081, 0.6188, 0.8901], ["O", 0.7478, 0.4105, 0.1604], ["O", 0.9269, 0.9304, 0.0654], ["O", 0.9596, 0.6148, 0.0268], ["Dy", 0.1969, 0.4286, 0.2098], ["O", 0.0922, 0.3903, 0.0429], ["O", 0.0955, 0.1503, 0.6325], ["Ho", 0.9009, 0.7584, 0.139], ["O", 0.7403, 0.6764, 0.153], ["Dy", 0.0383, 0.6035, 0.4199], ["Ho", 0.7354, 0.5433, 0.2968], ["O", 0.5126, 0.2062, 0.538], ["Ho", 0.5559, 0.0767, 0.9396], ["O", 0.7076, 0.0618, 0.0564], ["O", 0.8857, 0.18, 0.8161], ["O", 0.5326, 0.8884, 0.9575], ["Ho", 0.6125, 0.457, 0.0114], ["O", 0.2293, 0.5745, 0.1002], ["O", 0.6133, 0.6169, 0.8894], ["Dy", 0.3539, 0.8585, 0.9727], ["O", 0.8083, 0.8095, 0.87], ["Ho", 0.5627, 0.7293, 0.2315], ["O", 0.9609, 0.9603, 0.783], ["O", 0.3114, 0.2998, 0.6193], ["O", 0.9639, 0.753, 0.3187], ["O", 0.081, 0.057, 0.3144], ["O", 0.0635, 0.7525, 0.5663], ["Ho", 0.6864, 0.2409, 0.4742], ["Dy", 0.5122, 0.018, 0.2138], ["Ho", 0.7171, 0.543, 0.5683], ["Dy", 0.2712, 0.7173, 0.2241], ["O", 0.3354, 0.3233, 0.1454], ["Dy", 0.4908, 0.3645, 0.2676], ["O", 0.1036, 0.091, 0.0553], ["O", 0.0028, 0.448, 0.2688], ["O", 0.0545, 0.7282, 0.8249], ["O", 0.8941, 0.9145, 0.535], ["Ho", 0.9536, 0.0915, 0.1787], ["Dy", 0.8212, 0.0129, 0.9096], ["O", 0.848, 0.1976, 0.3145], ["Ho", 0.255, 0.094, 0.7282], ["O", 0.4535, 0.7537, 0.7341]]}, "run_times": ["r²SCAN and HSE06 on the channel's crystal in our DFT code (4 atoms): 11 s on 16 vCPUs (Intel Xeon).", "melt, quench and vibrations of the glass with PET-MAD, 6 runs (100 atoms): 1,720 to 2,027 s each on 4 vCPUs (AMD EPYC).", "r²SCAN relaxation of the glass in our DFT code, 6 runs (100 atoms): 150 to 408 s each on 16 vCPUs (Intel Xeon).", "levels of the glass in our DFT code, once with HSE06 and twice with dielectric-dependent PBE0, 6 runs (100 atoms): 287 to 446 s each on 16 vCPUs (Intel Xeon).", "melt and quench of the insulator on the channel with PET-MAD, 10 runs (277 atoms): 789 to 1,380 s each on 16 vCPUs (AMD EPYC, Intel Xeon).", "r²SCAN relaxation of the stack in our DFT code, 10 runs (367 atoms): 320 to 744 s each on 16 vCPUs (AMD EPYC, Intel Xeon)."]}